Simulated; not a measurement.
{"material": "amorphous Ge₁₁Ga₈Se₈₁", "family": "infrared chalcogenide glasses", "design": {"base": "Se", "second": "Ge", "second_percent": 11, "third": "Ga", "third_percent": 8, "fourth": null, "fourth_percent": 0}, "nominal_atomic_percent": {"Ga": 8.0, "Ge": 11.0, "Se": 81.0}, "method": "One cell of this glass, which learned potentials quenched from the melt and DFT then relaxed. One cell's values scatter about the glass's. The melts were cooled under a load, which was chosen to bring six trial glasses near their measured densities. So fast a quench leaves more disorder than a real glass has, and the composition may really crystallise or unmix. VASP then calculated the cells in r²SCAN+rVV10 at one k-point, without spin. A learned potential proposes how the ions follow a strain or a field, and directions in which it slides are pinned. That can leave one cell's modulus a fifth too high. The moduli are Voigt's averages, an upper bound. Neighbours are counted within 0.4 Å of the sum of their covalent radii but not across four-membered rings, and their means are over the atoms. The mean bond length averages each kind of bond's median. The formation energy is from the elements' crystals and molecules, with no correction. The electrons' responses are plain r²SCAN's. The spectrum is of independent electrons on a finer mesh, with the empty bands raised by HSE06's shift. Tauc's line is fitted where α is 100,000 to 400,000 per cm. The index is at 1550 nm, from that spectrum alone. The index leaves out the defects' absorption, below the Tauc gap or under 0.25 eV in r²SCAN. A nearly gapless cell's index can be a fifth from the others'.", "check_against_measurements": {"summary": "Against measurements on chalcogenide films and glasses, this method's mean error, and its root-mean-square error in a change, were: density 3% low and 4% (32 cases, and 1 with no value); Young's modulus 14% low and 20% (32 cases); index 7% high and 11% (18 cases); dielectric constant κ 4% high and 24% (8 cases, and 2 with no value); Tauc gap 22% low and 29% (27 cases). Over amorphous materials of all sorts, they were 1% high and 2% for 50 bond lengths, and 1% high and 13% for 53 coordination numbers. Between like materials the Tauc gap did no better than predicting no change. There were too few cases to judge dielectric constant κ. No formation energy or thermal conductivity was compared.", "properties": {"density": {"bar": "met", "least_change_taken_as_resolved": "10%"}, "Young's modulus": {"bar": "missed, with an error in a change of 20%, against a bar of 13% and 44% for predicting no change", "least_change_taken_as_resolved": "22%"}, "refractive index": {"bar": "missed, with an error in a change of 11%, against a bar of 3.5% and 22% for predicting no change", "least_change_taken_as_resolved": "13%"}, "mean bond length": {"bar": "missed, with an error in a change of 2.7% among films, against a bar of 2% and 22% for predicting no change", "least_change_taken_as_resolved": "4%"}, "mean coordination number": {"bar": "missed, with an error in a change of 13% (15% among films), against a bar of 10% and 69% for predicting no change", "least_change_taken_as_resolved": "17%"}}, "failed": {"Tauc gap, between like materials": "an error in a change of 29%, against a bar of 9% and 24% for predicting no change"}}, "atoms_in_the_cell": {"Ga": 8, "Ge": 11, "Se": 81}, "density_g_per_cm3": 4.331, "youngs_modulus_gpa": 17.413, "mean_coordination": 2.46, "mean_bond_length_angstrom": 2.383, "formation_energy_ev_per_atom": -0.136, "bulk_modulus_gpa": 14.249, "shear_modulus_gpa": 6.716, "failures": [], "structure_from_the_learned_potential": {"cubic_cell_side_angstrom": 14.288, "positions_angstrom": {"Ga": [[3.241, 12.371, 13.665], [12.355, 8.512, 3.843], [10.954, 3.714, 10.793], [12.205, 1.89, 6.549], [2.124, 10.012, 8.105], [2.358, 11.334, 2.751], [1.223, 3.685, 1.158], [2.26, 1.07, 8.675]], "Ge": [[8.2, 11.086, 5.666], [2.765, 5.171, 12.601], [1.181, 3.272, 6.619], [1.513, 7.127, 10.531], [0.025, 10.664, 5.222], [7.931, 11.561, 9.142], [14.028, 13.384, 0.239], [12.151, 6.293, 9.926], [9.543, 14.029, 6.954], [10.913, 5.893, 1.597], [2.584, 4.517, 3.701]], "Se": [[7.622, 13.763, 8.35], [13.272, 3.33, 0.378], [10.969, 12.833, 1.713], [8.092, 1.713, 10.489], [10.583, 8.046, 10.237], [3.859, 10.052, 13.936], [12.172, 10.872, 4.27], [8.924, 9.366, 4.188], [7.412, 7.694, 8.232], [11.676, 13.114, 7.618], [6.107, 10.361, 13.247], [4.728, 11.427, 2.379], [9.333, 13.148, 0.035], [14.163, 6.892, 8.829], [6.781, 1.857, 4.745], [0.189, 13.975, 12.261], [1.129, 13.258, 8.831], [8.908, 11.331, 11.304], [3.781, 1.393, 10.477], [9.127, 6.064, 3.19], [4.565, 13.461, 10.741], [1.94, 13.332, 1.219], [10.5, 5.423, 4.976], [9.845, 5.774, 13.734], [5.866, 7.993, 4.49], [6.934, 8.364, 14.219], [1.506, 12.038, 11.876], [14.095, 10.064, 7.463], [1.694, 12.225, 4.827], [7.703, 5.183, 0.418], [3.005, 5.252, 10.229], [3.548, 8.326, 4.923], [12.746, 14.008, 5.73], [9.067, 9.068, 0.575], [7.504, 13.951, 1.244], [5.771, 10.611, 9.471], [0.597, 10.283, 13.401], [5.124, 13.661, 13.018], [1.079, 6.835, 12.864], [12.215, 7.855, 1.552], [3.127, 12.211, 8.063], [8.65, 10.67, 2.201], [8.772, 2.151, 3.509], [5.85, 5.985, 7.898], [10.774, 12.673, 11.069], [1.948, 2.353, 3.057], [12.412, 0.44, 1.293], [12.458, 11.107, 10.356], [7.913, 1.978, 1.343], [0.691, 3.018, 9.076], [4.646, 6.358, 13.48], [1.567, 5.872, 2.09], [11.479, 7.409, 5.783], [5.483, 6.79, 2.57], [0.6, 8.505, 4.189], [6.167, 3.999, 5.354], [5.28, 12.71, 4.29], [12.024, 9.252, 11.645], [2.582, 1.416, 6.336], [12.961, 11.282, 0.094], [12.018, 3.886, 2.284], [9.846, 2.071, 6.748], [2.551, 9.236, 10.37], [11.913, 1.497, 10.781], [12.479, 5.175, 11.968], [3.49, 8.232, 7.266], [6.424, 4.941, 12.751], [6.755, 8.625, 10.278], [10.951, 4.737, 8.636], [8.979, 13.155, 4.824], [4.956, 4.489, 3.087], [1.214, 9.348, 2.039], [13.18, 1.278, 8.851], [9.302, 10.338, 7.643], [2.421, 3.044, 13.449], [5.813, 11.159, 5.955], [7.411, 4.224, 7.756], [2.329, 5.25, 5.964], [6.336, 2.796, 9.428], [9.004, 3.202, 12.089], [13.397, 3.651, 5.593]]}}, "structure_relaxed_by_dft": {"cubic_cell_side_angstrom": 14.379, "positions_angstrom": {"Ga": [[3.255, 12.438, 13.713], [12.495, 8.515, 3.846], [11.041, 3.707, 10.959], [12.223, 1.897, 6.606], [2.078, 9.999, 8.131], [2.471, 11.416, 2.789], [1.19, 3.767, 1.156], [2.212, 1.072, 8.672]], "Ge": [[8.284, 11.166, 5.724], [2.828, 5.249, 12.684], [1.134, 3.263, 6.647], [1.464, 7.136, 10.591], [0.058, 10.702, 5.217], [7.937, 11.66, 9.197], [14.159, 13.466, 0.28], [12.149, 6.295, 10.052], [9.556, 14.123, 6.989], [10.948, 5.929, 1.651], [2.546, 4.537, 3.727]], "Se": [[7.622, 13.858, 8.366], [13.318, 3.46, 0.378], [11.113, 13.003, 1.744], [8.234, 1.719, 10.554], [10.518, 7.994, 10.414], [3.865, 10.114, 14.009], [12.286, 10.893, 4.276], [9.024, 9.477, 4.198], [7.415, 7.771, 8.132], [11.679, 13.222, 7.75], [6.135, 10.462, 13.419], [4.839, 11.556, 2.414], [9.541, 13.296, 14.364], [14.129, 7.029, 8.956], [6.8, 1.833, 4.78], [0.139, 13.991, 12.328], [1.114, 13.307, 8.826], [8.882, 11.57, 11.384], [3.671, 1.373, 10.536], [9.131, 6.102, 3.206], [4.712, 13.64, 10.694], [1.999, 13.42, 1.212], [10.516, 5.454, 4.999], [9.93, 5.738, 13.852], [5.974, 8.016, 4.38], [6.928, 8.524, 0.157], [1.511, 12.125, 11.936], [14.168, 10.146, 7.475], [1.797, 12.238, 4.915], [7.726, 5.257, 0.398], [2.917, 5.236, 10.287], [3.673, 8.365, 4.899], [12.858, 14.075, 5.904], [9.113, 9.221, 0.632], [7.627, 14.045, 1.097], [5.795, 10.638, 9.602], [0.641, 10.36, 13.507], [5.178, 13.681, 12.988], [1.115, 6.898, 12.945], [12.254, 7.908, 1.552], [3.084, 12.261, 8.133], [8.776, 10.848, 2.267], [8.766, 2.14, 3.493], [5.889, 6.0, 7.852], [10.906, 12.67, 11.124], [1.866, 2.393, 3.069], [12.586, 0.472, 1.368], [12.476, 10.958, 10.506], [7.916, 1.998, 1.32], [0.644, 2.999, 9.082], [4.733, 6.578, 13.294], [1.57, 5.939, 2.132], [11.514, 7.451, 5.771], [5.415, 6.743, 2.511], [0.674, 8.558, 4.217], [6.224, 3.979, 5.432], [5.374, 12.81, 4.339], [11.876, 9.205, 11.894], [2.59, 1.432, 6.346], [13.112, 11.345, 0.102], [12.135, 3.977, 2.358], [9.853, 2.072, 6.73], [2.552, 9.233, 10.377], [12.107, 1.523, 10.966], [12.562, 5.225, 12.107], [3.644, 8.386, 7.238], [6.54, 5.128, 12.725], [6.851, 8.624, 10.238], [10.993, 4.688, 8.773], [9.107, 13.208, 4.853], [4.925, 4.474, 3.093], [1.359, 9.402, 2.084], [13.172, 1.199, 8.93], [9.333, 10.407, 7.734], [2.575, 3.153, 13.636], [5.895, 11.224, 5.981], [7.458, 4.225, 7.76], [2.297, 5.251, 6.01], [6.479, 2.772, 9.461], [9.056, 3.191, 12.219], [13.427, 3.654, 5.641]]}}, "run_times": ["melt and quench on a learned NEP in LAMMPS, and an anneal on PET-MAD-S 1.6, 6 runs (100 atoms): 646 to 828 s each on 4 vCPUs (AMD EPYC).", "r²SCAN+rVV10 relaxation in VASP, 6 runs (100 atoms): 755 to 2,524 s each on 16 vCPUs (AMD EPYC, Intel Xeon).", "r²SCAN response to a field in VASP (100 atoms): 3,134 s on 16 vCPUs (AMD EPYC).", "r²SCAN+rVV10 force constants in VASP (100 atoms): 567 s on 16 vCPUs (Intel Xeon).", "r²SCAN+rVV10 elastic constants in VASP, 6 runs (100 atoms): 908 to 1,499 s each on 16 vCPUs (AMD EPYC, Intel Xeon).", "HSE06 levels in VASP, 4 runs (100 atoms): 271 to 1,438 s each on 16 vCPUs (AMD EPYC, Intel Xeon).", "r²SCAN optical spectrum in VASP, 4 runs (100 atoms): 510 to 625 s each on 16 vCPUs (AMD EPYC, Intel Xeon).", "r²SCAN response to a field in VASP, with no result, 3 runs: 99 to 123 s each on 16 vCPUs (AMD EPYC, Intel Xeon)."]}